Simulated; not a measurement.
{"formula": "ScPuO4", "space_group": "R-3m", "property": "magnetic ground state among collinear orders", "method": {"name": "r²SCAN", "program": "dft", "known_error": "On compounds of Ce, Yb and the actinides in our tests, it told rightly whether a magnet has a net moment or is an antiferromagnet in 29 of 41, and gave moments to 30 of 43 that have no magnetic order."}, "notes": ["The moments are spins alone, and a site's is that within a sphere whose radius is about 0.4 of its atom's shortest bond.", "A label such as O1 counts that element's sites, in the structure's order.", "The values with spin–orbit coupling rest on a further run, with no atom moved and the spins started along c. All the others leave it out. A small change in an actinide's spin doesn't show that the coupling matters little.", "A partly filled 5f shell has several states in r²SCAN, and a calculation can end in one that is up to 0.1 eV per atom above the lowest, with another gap and another ranking of the magnetic orders.", "The moments on plutonium are the spins alone, without the orbital moment, which opposes the spin and is usually as large or larger. The real moments on plutonium, and their order, may be quite different, or they may vanish.", "r²SCAN puts the filled 5f levels of plutonium too high and the empty ones too low, so the real gap may be much wider than r²SCAN's, as it was by 1.5 to 2 eV in our tests of three dioxides."], "caution": "Some of these results are doubtful; see the notes after them.", "values": {"magnetic_order": "ferromagnetic", "kind_of_order_is_decided_in_this_method": true, "net_moment_μB_per_formula_unit": 3.0, "magnetisation_T": 0.5, "site_moments_μB": {"Pu": 2.81, "O1": -0.03, "O2": -0.11}, "with_spin_orbit": {"sizes_of_spin_moments_μB": {"Pu": 2.67}, "net_spin_moment_μB_per_formula_unit": 2.9}, "without_it_on_the_same_k_points": {"sizes_of_spin_moments_μB": {"Pu": 2.81}, "net_spin_moment_μB_per_formula_unit": 3.0}, "list_of_orders": [{"order": "parallel spins", "energy_meV_per_magnetic_atom": 0}, {"order": "spins opposed in none of the Pu–Pu pairs at 3.78 Å, half at 6.03 Å and none at 6.55 Å", "energy_meV_per_magnetic_atom": 1.5}, {"order": "spins opposed in none of the Pu–Pu pairs at 3.78 Å, all at 6.03 Å and none at 6.55 Å", "energy_meV_per_magnetic_atom": 3.1}, {"order": "spins opposed in 2/3 of the Pu–Pu pairs at 3.78 Å, 1/3 at 6.03 Å and 2/3 at 6.55 Å", "energy_meV_per_magnetic_atom": 19.6}]}, "structure": {"cell": {"a": 3.783, "c": 16.86}, "sites": [["Sc", "3a", 0, 0, 0], ["Pu", "3b", 0, 0, 0.5], ["O", "6c", 0, 0, 0.1269], ["O", "6c", 0, 0, 0.376]], "relaxed_in": "r²SCAN", "starting_structure": "a calculated one from the Open Quantum Materials Database"}, "ground_state": {"method": "r²SCAN", "program": "dft", "energy_above_hull_meV_per_atom": 20}, "notes_on_the_results": {"notes": ["By their coarse meshes of k-points, the list's energies can be several meV off.", "This is the lowest state found from seven collinear starts. The list's distances and energies, per Pu, are from rougher runs with fewer k-points, on the structure relaxed from parallel spins. With the full k-points, and relaxed only where that promised a gain, the best other state of short period (spins opposed in none of the pairs at 3.78 Å, all at 6.03 Å and none at 6.55 Å) lies 3.2 meV per Pu higher. An order that turns over less often, as with two layers up and two down, or unevenly, as with one spin in four, lies closer to parallel spins, at +1.6 meV per Pu with the full k-points, but isn't counted as the best other state. The list leaves out further states, from +20 up."]}}